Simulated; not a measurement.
{"formula": "Rb2NaPuO4", "space_group": "P2/m", "property": "relaxed structure and formation energy", "method": {"name": "r²SCAN+U (U = 1 eV on Pu)", "program": "dft", "known_error": "On 18 oxides and halides of Np and Pu in our tests, each left out of the fit of its elements' energies, it missed measured formation enthalpies by 0.04 eV per atom on average, but, partly against estimated enthalpies, it put some halides 0.05 to 0.27 too low."}, "notes": ["A learned potential took the relaxation's first steps, and DFT finished it. No distortion of lower symmetry was looked for, except any that an order of spins or orbitals brings, so the crystal may be unstable against one.", "The values with spin–orbit coupling rest on a further run, with no atom moved and the spins started along c. All the others leave it out.", "The hull is built from a list of measured and predicted phases of these elements, in the same method. Most of those were relaxed by a learned potential and then loosely by DFT, which in a few left the potential's cell as it was.", "The energies of the metals with a U, and of O₂, F₂ and Cl₂, each have a shift that is fitted to measured formation enthalpies.", "The density takes Pu's mass number as 244.", "A label such as Rb1 counts that element's sites, in the structure's order.", "The formation energy is relative to bcc Rb, bcc Na, Pu's fitted energy and O₂'s fitted energy.", "Our list of phases has no other structure of this formula, so none was compared.", "The moments on plutonium are the spins alone, without the orbital moment, which opposes the spin and is usually as large or larger. The real moments on plutonium, and their order, may be quite different, or they may vanish.", "Plutonium has no stable isotope, so this crystal is radioactive.", "Its gap is called direct or indirect in the zone of the magnetic cell, which is twice as large as the crystal's primitive cell and folds its bands.", "The formation energy isn't corrected for spin–orbit coupling.", "In our tests on NpO₂ and PuO₂, the gap in r²SCAN+U was 0.9 to 1.4 eV too narrow (against the measured gaps in McCleskey et al., J. Appl. Phys. 113, 013515, 2013).", "r²SCAN+U can choose the wrong magnetic order, or give one to a crystal that really has none."], "caution": "Some of these results are doubtful; see the notes after them.", "structure": {"cell": {"a": 5.983, "b": 3.56, "c": 6.72, "beta": 107.44}, "sites": [["Rb", "1a", 0, 0, 0], ["Rb", "1e", 0.5, 0.5, 0], ["Na", "1f", 0, 0.5, 0.5], ["Pu", "1g", 0.5, 0, 0.5], ["O", "2m", 0.2865, 0, 0.6742], ["O", "2n", 0.2922, 0.5, 0.3165]], "relaxed_in": "r²SCAN+U (U = 1 eV on Pu)", "before_relaxation": {"source": "a calculated one from the Alexandria database", "space_group": "P2/m", "cell": {"a": 6.105, "b": 3.559, "c": 6.801, "beta": 107.99}, "sites": [["Rb", "1a", 0, 0, 0], ["Rb", "1e", 0.5, 0.5, 0], ["Na", "1f", 0, 0.5, 0.5], ["Pu", "1g", 0.5, 0, 0.5], ["O", "2m", 0.289, 0, 0.6738], ["O", "2n", 0.2965, 0.5, 0.3166]]}}, "values": {"formation_energy_eV_per_atom": -2.328, "energy_above_hull_meV_per_atom": 1, "band_gap_eV": 1.82, "gap_is_direct": false, "least_direct_gap_eV": 1.85, "density_g_per_cm3": 6.1, "volume_Å3_per_atom": 17.07, "magnetic_order": "antiferromagnetic", "kind_of_order_is_decided_in_this_method": true, "net_moment_μB_per_formula_unit": 0.0, "band_gap_with_spin_orbit_eV": 1.75, "dimensions_of_bonding": 3, "is_polar": false, "nearest_neighbours_Å": {"Pu–O": 1.97, "Na–O": 2.42, "Rb–O": 2.77}, "neighbours": {"Rb1": "6 O (4 at 2.92 and 2 at 3.16 Å) [RbO₆ octahedron, angles 75 to 105°]", "Rb2": "6 O (2 at 2.77 and 4 at 2.81 Å)", "Na": "6 O (2 at 2.42 and 4 at 2.50 Å) [NaO₆ octahedron, angles 75 to 105°]", "Pu": "6 O (2 at 1.97 and 4 at 2.31 Å, the nearest two 180° apart) [PuO₆ octahedron, uneven bonds, angles 79 to 101°]", "O1": "1 Pu at 1.97 Å, 2 Na at 2.50 Å and 3 Rb (2 at 2.81 and 1 at 3.16 Å)", "O2": "2 Pu at 2.31 Å, 1 Na at 2.42 Å and 3 Rb (1 at 2.77 and 2 at 2.92 Å)"}, "shortest_distances_of_other_pairs_Å": {"Rb–Rb": 3.48, "Na–Pu": 3.48, "Na–Na": 3.56, "Pu–Pu": 3.56, "Rb–Na": 3.77, "Rb–Pu": 3.77}, "lowest_mixture_of_other_formulas": [{"formula": "Rb3PuO4", "space_group": "P2/c", "share_of_atoms": 0.667, "formation_energy_eV_per_atom": -2.279, "structure_is_from": "Alexandria"}, {"formula": "Na3PuO4", "space_group": "Fmmm", "share_of_atoms": 0.333, "formation_energy_eV_per_atom": -2.429}], "energy_above_that_mixture_meV_per_atom": 1}, "notes_on_the_results": {"notes": ["Through its 6 O, Na shares edges with 2 Na and 4 Pu. Through its 6 O, Pu shares edges with 4 Na and 2 Pu. That count leaves out Rb.", "Occupations of the f shells' natural orbitals, out of 1 for each spin, with U = 1 eV on Pu: Pu, majority 0.99 × 2, 0.98, 0.55, 0.23, 0.22, 0.10 and minority 0.28, 0.16 × 2, 0.08, 0.06, 0.05, 0.00. These 5f orbitals are found without spin–orbit coupling, which would mix them, so the real states are combinations of them.", "The electrons with a U may settle in several states, and this is the lowest that a search found in this cell."]}, "run_times": {"relaxation_and_ground_state": ["The learned potential PET-OMat, first guess at the structure, which DFT may not use (8 atoms): 6 s on 4 vCPUs (AMD EPYC).", "r²SCAN+U single point, 16 runs: from 11 s (8 atoms, 72 k-points, light settings) to 59 s (8 atoms, 72 k-points, spin-polarised) on 4 vCPUs (Intel Xeon), summing to 7.2 min.", "r²SCAN+U single point, 5 runs (spin-polarised): from 27 s (32 atoms, 18 k-points, light settings) to 42 s (8 atoms, 72 k-points) on 16 vCPUs (Intel Xeon), summing to 3.0 min.", "r²SCAN+U search for the lowest filling of the orbitals, 2 runs (spin-polarised, light settings): 23 s (16 atoms, 12 k-points) and 41 s (8 atoms, 24 k-points) on 4 vCPUs (Intel Xeon).", "r²SCAN+U relaxation, 2 runs (spin-polarised): 24 s (8 atoms, 72 k-points, 7 steps) and 35 s (16 atoms, 147 k-points, 4 steps) on 16 vCPUs (AMD EPYC).", "r²SCAN+U single point with band energies, 2 runs (16 atoms, 147 k-points, spin-polarised): 29 s (bands at 32 k-points) and 47 s (bands at 77 k-points) on 16 vCPUs (Intel Xeon).", "r²SCAN+U single point with band energies (16 atoms, 24 k-points, bands at 11 k-points, spin-polarised): 60 s on 4 vCPUs (Intel Xeon).", "r²SCAN+U+SOC single point with band energies (16 atoms, 24 k-points, bands at 11 k-points): 70 s on 16 vCPUs (Intel Xeon).", "Together these used 2.3 vCPU-hours."]}}